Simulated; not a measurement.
{"formula": "Sc2In4O9", "space_group": "P-3c1", "property": "point defect", "of": {"defect": "F on O's site", "site": ["O", "12g", 0.0359, 0.3604, 0.9161]}, "method": {"name": "r²SCAN supercell at one k-point, searched from several starting structures in PBEsol, corrected for its size, and set against HSE06's band edges", "program": "VASP 6.6.1, with our DFT code for the band edges and the permittivity, and pydefect 0.10.1 for the correction", "known_error": "Twenty donors' levels were 0.15 eV from measured ones on average, but the seven deeper than 0.1 eV were 0.4 off and the worst 1.4; formation energies were 0.5 eV off for Schottky and Frenkel pairs, nearly all in halides, and a like calculation of neutral oxygen vacancies was 0.8 eV off."}, "notes": ["Charges from +1 to −1 were calculated, in a supercell of 120 atoms whose images lie 10.9 Å apart. There, at one mean-value k-point, away from Γ, VASP relaxed twelve defect structures with PBEsol, and then, with r²SCAN, the best at each charge that the defect held. A relaxation stops, often at its first step in the second functional, once it is predicted to gain under 4 meV more in the first or 8 meV in the second, and that gain is counted. One that runs out of steps may have up to 50 meV left. The size correction (after Kumagai and Oba) uses a static permittivity of 13.3 to 15.8 by axis. Of two sites it is on the one that is lowest at a charge of +1, by 0.05 eV in PBEsol. Its other charges were started only there, and on another site its levels may differ.", "The remaining notes are on the crystal's structure and ground state.", "The gap in r²SCAN is typically 20 to 30% too narrow, by our tests."], "caution": "Some of these results are doubtful; see the notes after them.", "values": {"host_band_gap_eV": 4.01, "stable_charges": [1, 0], "transition_levels": [{"charges": "+1/0", "above_valence_band_eV": 3.99, "below_conduction_band_eV": 0.02, "kind": "shallow donor"}], "formation_energy_with_fermi_level_at_valence_band_top_eV": {"+1": -2.67, "0": 1.31}, "formation_energy_with_fermi_level_in_mid_gap_eV": -0.67, "growth_for_these_energies": {"favours_the_defect": "most", "chemical_potentials_from_elements_at_0_K_eV": {"F": -4.12, "O": -3.07}, "in_equilibrium_with": ["the phases into which the crystal would decompose, in its place", "solid In₂O₃ from the Materials Project", "solid Sc₂O₃ from the Materials Project", "solid InO from Alexandria", "solid ScOF from the Materials Project"]}}, "structure": {"cell": {"a": 5.441, "c": 14.524}, "sites": [["Sc", "4c", 0, 0, 0.1448], ["In", "4d", "1/3", "2/3", 0.0233], ["In", "4d", "1/3", "2/3", 0.3096], ["O", "6f", 0.2903, 0, 0.25], ["O", "12g", 0.0359, 0.3604, 0.9161]], "relaxed_in": "r²SCAN", "starting_structure": "a calculated one from the Alexandria database"}, "ground_state": {"method": "r²SCAN", "program": "our DFT code", "energy_above_hull_meV_per_atom": 41, "magnetic_order": "none"}, "notes_on_the_results": {"notes": ["Aligned by the mean electrostatic potential, HSE06's valence-band top lies 0.71 eV below r²SCAN's, and its conduction-band bottom 0.23 eV above r²SCAN's, whose gap is 3.07 eV with the supercell's settings. Unless it is said below, a deep level stays put while those edges move, so its depth changes by that edge's shift.", "The level (+1/0) is shallow: no deeper state of its electron was found by a search that began in PBEsol, and a hydrogen-like model with a calculated band mass of 0.32 free-electron masses binds it by roughly 0.022 eV.", "At a charge of +1, it has 1 Sc at 2.17 Å and 3 In at 2.22 to 2.43 Å, where O had 1 Sc at 2.07 Å and 3 In at 2.13 to 2.26 Å.", "These energies put the crystal 41 meV per atom above its competing phases of other formulas, so it is taken as level with them, which narrows the chemical potentials' range or fixes them.", "At a charge of −1 the extra electrons spread widely from each of the search's usual starting structures that settled in PBEsol, whose conduction band lies too low. So four distorted starting structures were relaxed again at a k-point where that band lies 0.85 eV higher. The lowest structure that kept those electrons localised was relaxed in r²SCAN at the usual k-point, and kept them there too.", "With the Fermi level at the valence-band top, the formation energy is 6.29 eV at a charge of −1. By these runs that charge is never stable, and in a larger cell the defect may not keep it.", "F₂ and O₂ are taken as no richer than at 1000 K and 1 bar, and all else is at 0 K. With the Fermi level less than 2.67 eV above the valence-band top its energy is below zero, so it would form until it had pushed the Fermi level back.", "Only the nearest neighbours are listed, so longer bonds may be left out. HSE06 often makes so wide a gap too narrow, by a few tenths of an eV or, in the widest, by over 2 eV, so levels may lie further from one edge or both than is given, and one just inside the true gap may be missed. The edges' error also passes into the formation energies of charged states, and of those with a shallow or localised carrier."]}, "run_times": {"this_property": ["Our DFT code, r²SCAN single point (30 atoms, 36 k-points): 14 s on 4 vCPUs (Intel Xeon).", "Our DFT code, HSE06 single point with band energies (30 atoms, 36 k-points, bands at 2 k-points): 3.5 min on 16 vCPUs (Intel Xeon).", "Our DFT code, r²SCAN single point with band energies (30 atoms, 54 k-points, bands at 4 k-points): 11 s on 4 vCPUs (Intel Xeon 6975P-C).", "Our DFT code, r²SCAN DFPT Γ-point phonons, permittivity and Born charges with their ground state (30 atoms, 36 k-points, further k-points of its own for the field's response): 2.0 min on 16 vCPUs (Intel Xeon).", "pydefect, finite-size charge corrections, 16 runs: 2 to 6 s each on 4 vCPUs, summing to 43 s.", "Its runs, timed or not, include those on the perfect crystal, and any on an element, but not those behind its hull of competing phases."]}}